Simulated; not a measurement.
{"formula": "Cu2InSnSe4", "space_group": "I-42m", "property": "optical response and colour of a metal", "method": {"name": "r²SCAN+rVV10", "program": "dft", "known_error": "In our tests on 21 metals, its reflectance near 633 nm missed the measured one by 4 percentage points in the median, but by 19 to 28 in copper, TiN and AuAl₂, and in an earlier test by 38 in VN."}, "notes": ["The spectrum is that of independent particles, without local fields or spin–orbit coupling. The free electrons' damping isn't calculated, but taken as 0.1 eV. The transitions between bands are smeared by 0.1 eV, and their lifetimes, which would smooth peaks and dips, are left out.", "A reflectance is a flat surface's at normal incidence, and the colour is that of its mirror reflection in daylight. They and ε are means over polarisations. The film is free-standing and has that mean ε, and the sunlight is AM1.5G. The sphere is far smaller than the wavelength, and a value for a range is a mean over photon energy. The dip is the lowest clear local minimum from 390 to 750 nm, and its place is only rough.", "r²SCAN+rVV10 puts the filled d bands of Cu too high, so any transitions from them begin too low, in a true metal by some tenths of an eV.", "The lowest plasmon is taken as the first energy at which ε₁ rises through zero with an ε₂ under 2, or under 5 if that zero is sharp. The strongest peak of energy loss can lie far higher."], "values": {"unscreened_plasma_energy_of_free_electrons_eV": 2.0, "least_unscreened_plasma_energy_over_polarisations_eV": 1.27, "polarisation_of_plasmon_and_onset": "across c", "lowest_plasmon_eV": 0.66, "interband_onset_eV": 0.87, "width_of_clear_window_above_plasmon_eV": 0.21, "reflectance_percent": {"450 nm": 26, "550 nm": 29, "633 nm": 25, "650 nm": 23}, "permittivity_at_633_nm": {"ε1": 7.9, "ε2": 3.4}, "dip_in_reflectance": {"wavelength_nm": 680, "reflectance_percent": 22}, "interband_ε2": {"0.5 eV": 0.0, "0.75 eV": 0.43, "1 eV": 3.2, "1.25 eV": 12, "1.5 eV": 7.2, "2 eV": 3.8, "3 eV": 5.5, "5 eV": 9.0}, "colour_CIELAB": {"L*": 60, "a*": -4, "b*": 2, "C*": 5}, "sunlight_absorbed_by_an_opaque_piece_percent": 70, "daylight_through_a_10_nm_film_percent": 55, "width_of_hyperbolic_range_eV": 0.22, "absorption_of_a_small_sphere_in_water_um2_per_um3": {"400 to 700 nm": 8.5, "700 to 1350 nm": 6.1}, "mean_interband_ε2_from_800_to_2500_nm": 4.8}, "structure": {"cell": {"a": 5.926, "c": 11.44}, "sites": [["Cu", "4d", 0, 0.5, 0.25], ["In", "2a", 0, 0, 0], ["Sn", "2b", 0, 0, 0.5], ["Se", "8i", 0.241, 0.241, 0.1445]], "relaxed_in": "r²SCAN+rVV10", "starting_structure": "a calculated one from the Alexandria database"}, "ground_state": {"method": "r²SCAN+rVV10", "program": "dft", "energy_above_hull_meV_per_atom": 85, "magnetic_order": "none"}, "notes_on_the_results": {"notes": ["The free electrons' plasma energy is 2.00 eV (2.3 across c and 1.3 along c). The plasmon is given for light polarised across c, where the crystal conducts best. With the transitions between bands, the lowest plasmon lies at 0.66 eV, where that polarisation's ε₁ rises through zero and ε₂, with the free electrons' part, is 1.9. By axis, the lowest plasmons are: 0.66 eV across c and none under 8 eV (a zero at 0.33 eV is too damped) along c.", "Up to 8 eV, the mean ε₂ of the transitions between bands has local peaks of 14 at 1.3 eV, 6.3 at 2.4 eV, 10 at 3.7 eV and 10 at 4.8 eV. For light polarised across c, the ε₂ of the transitions between bands first reaches 1 at 0.87 eV. It stays under 1 from the plasmon up to 0.87 eV, which is a clear window of 0.21 eV.", "Between 0.5 and 5 eV, a small sphere of it in water absorbs with its most prominent peak at 0.59 eV, where its cross-section for each volume is 16 μm² per μm³ and ε is −3.0 + 2.5i for the polarisation that absorbs most. By 5 eV that cross-section has risen further, to 43. The sphere's plasmon needs ε₁ near −3.5 and a small ε₂.", "From 0.38 eV to 0.60 eV the crystal is hyperbolic: ε₁ is negative for one polarisation and positive for another, and in both larger in size than ε₂. The loss matters least at 0.43 eV, where ε is −16 + 6.2i across c and 5.4 + 1.9i along c. Its lower end is set by the positive ε₁, and just beyond it ε is 2.5 + 3.0i along c. Its upper end is set by the negative ε₁, and just beyond it ε is −2.0 + 2.3i across c."]}, "run_times": {"this_property": ["r²SCAN+rVV10 single point with independent-particle optics (8 atoms, 288 k-points, 144-point k-mesh for the optics, 121 bands, k·p interpolation between the k-points): 74 s on 4 vCPUs (AMD EPYC)."]}}